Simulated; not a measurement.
{"formula": "C16H18ClN3O2", "space_group": "P-1", "property": "effective masses", "method": {"name": "r²SCAN+rVV10 without spin–orbit coupling or phonons, as the bare bands' conductivity masses, averaged over each edge's carriers at 300 K", "program": "The DFT code and BoltzTraP2 26.3.1"}, "notes": ["A carrier's mass is the harmonic mean over directions.", "The distance to the next band is the least at one k-point, among the states within 0.1 eV of the edge.", "A density-of-states mass gives the effective density of states at 300 K, and can lie under the conductivity mass where a band isn't parabolic.", "Values are capped at 50 mₑ. A heavier mass is only rough, and the interpolation's noise can make it far too light.", "Coordinates of k are in the reciprocal axes of the conventional cell.", "The remaining notes are on the crystal's structure and ground state.", "In a crystal of molecules, the gap in r²SCAN+rVV10 was typically 35 to 45% narrower than by G₀W₀ in our tests."], "structure": {"cell": {"a": 6.602, "b": 9.344, "c": 12.147, "alpha": 93.27, "beta": 96.48, "gamma": 93.54}, "sites": [["C", "2i", 0.1087, 0.104, 0.184], ["C", "2i", 0.1215, 0.9812, 0.2435], ["C", "2i", 0.141, 0.2388, 0.2395], ["C", "2i", 0.1705, 0.9941, 0.3585], ["C", "2i", 0.1885, 0.2517, 0.3549], ["C", "2i", 0.2059, 0.1283, 0.4157], ["C", "2i", 0.2224, 0.388, 0.4186], ["C", "2i", 0.2419, 0.2808, 0.6036], ["C", "2i", 0.2481, 0.4063, 0.5333], ["C", "2i", 0.2682, 0.557, 0.5555], ["C", "2i", 0.2811, 0.1413, 0.5382], ["C", "2i", 0.3028, 0.6425, 0.6597], ["C", "2i", 0.3132, 0.5822, 0.7631], ["C", "2i", 0.331, 0.7927, 0.6592], ["C", "2i", 0.3587, 0.6699, 0.8586], ["C", "2i", 0.3724, 0.8756, 0.7567], ["H", "2i", 0.0563, 0.3477, 0.9304], ["H", "2i", 0.0739, 0.0956, 0.0943], ["H", "2i", 0.0966, 0.8752, 0.201], ["H", "2i", 0.0926, 0.2705, 0.635], ["H", "2i", 0.1301, 0.3344, 0.1931], ["H", "2i", 0.1838, 0.8973, 0.4037], ["H", "2i", 0.2229, 0.4152, 0.0208], ["H", "2i", 0.2254, 0.5484, 0.2985], ["H", "2i", 0.2151, 0.0501, 0.5776], ["H", "2i", 0.2894, 0.4682, 0.7714], ["H", "2i", 0.3226, 0.8424, 0.581], ["H", "2i", 0.3569, 0.296, 0.6762], ["H", "2i", 0.3524, 0.1986, 0.9356], ["H", "2i", 0.372, 0.6299, 0.9409], ["H", "2i", 0.3972, 0.9912, 0.763], ["H", "2i", 0.4307, 0.8723, 0.9281], ["H", "2i", 0.4469, 0.1314, 0.5462], ["H", "2i", 0.4387, 0.8047, 0.1062], ["O", "2i", 0.1954, 0.3362, 0.9641], ["O", "2i", 0.4606, 0.1333, 0.9247], ["N", "2i", 0.2288, 0.5212, 0.3796], ["N", "2i", 0.2577, 0.6252, 0.46], ["N", "2i", 0.3878, 0.8126, 0.8538], ["Cl", "2i", 0.2479, 0.6114, 0.1367]], "relaxed_in": "r²SCAN+rVV10", "starting_structure": "a measured one from the Crystallography Open Database"}, "values": {"electron_mass_mₑ": 33, "electron_masses_by_direction_mₑ": {"at 2° from a": 17, "at 10° from the normal to the ac plane": "over 50", "at 12° from c": "over 50"}, "electron_density_of_states_mass_mₑ": 12, "effective_density_of_conduction_states_at_300_K_per_cm3": 1e+21, "conduction_bottom_at": "zone-boundary point k = (0, 0.5, 0)", "distance_to_the_next_conduction_band_eV": 0.04, "hole_mass_mₑ": 10, "hole_masses_by_direction_mₑ": {"at 4° from a": 3.8, "along b": "over 50", "normal to the ab plane": "over 50"}, "hole_density_of_states_mass_mₑ": 8.4, "effective_density_of_valence_states_at_300_K_per_cm3": 6.1e+20, "valence_top_at": "Γ", "distance_to_the_next_valence_band_eV": 0.26}, "ground_state": {"method": "r²SCAN+rVV10", "program": "dft", "energy_above_hull_meV_per_atom": 164, "magnetic_order": "none"}, "notes_on_the_results": {"notes": ["Electrons, whose edge lies at the zone-boundary point k = (0, 0.5, 0): 16.9 mₑ at 2° from a, 55 at 10° from the normal to the ac plane and 73 at 12° from c, with a harmonic mean of 32.9. Their density-of-states mass, with all bands and valleys, is 12.0 mₑ. At the edge's own wavevector, the next band lies 0.25 eV higher. Among the states within 0.1 eV of the edge, that vertical distance falls to about 0.04 eV.", "Holes, whose edge lies at Γ: 3.75 mₑ at 4° from a, 52 along b and 8000 normal to the ab plane, with a harmonic mean of 10.5. Their density-of-states mass, with all bands and valleys, is 8.43 mₑ. At the edge's own wavevector, the next band lies 0.34 eV lower. Among the states within 0.1 eV of the edge, that vertical distance falls to about 0.26 eV."], "on_the_method": {"known_error": "We have no test on crystals of molecules or on bands as narrow as its electrons' and holes', whose masses depend strongly on the functional, and whose real carriers often hop as small polarons."}}, "run_times": {"this_property": ["r²SCAN+rVV10 single point with band energies, 5 runs (80 atoms, 12 k-points): from 10 s (bands at 1 k-point) to 1.9 min (bands at 320 k-points) on 16 vCPUs, summing to 4.2 min.", "BoltzTraP2, band interpolation and Boltzmann transport (80 atoms, 4 bands, 246 irreducible k-points): 4 s on 4 vCPUs (Intel Xeon).", "Together these used 67 vCPU-minutes."]}}